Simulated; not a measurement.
{"formula": "C18H11ClN2S", "space_group": "P-1", "property": "refractive index and optical absorption", "method": {"name": "r²SCAN+rVV10 by independent particles, moved to HSE06's gap, without excitons, local fields, phonons or spin–orbit coupling", "program": "dft", "known_error": "In our tests on three crystals of molecules or rare-gas atoms the refractive index was 6 to 9% too high, partly because their relaxed cells are denser than the measured ones."}, "notes": ["Local fields, which are strong in a molecule or a molecular ion, would lower the index most along its bonds, and can halve the birefringence.", "The onsets rest on HSE06's gap, which is too narrow in such crystals, and leave out excitons, which lower a real edge and so take back much of that error, or reverse it. In our two tests, that gap lay 0.3 and 0.4 eV above the measured edge of absorption.", "Coordinates of k are in the reciprocal axes of the conventional cell.", "The remaining notes are on the crystal's structure and ground state.", "In a crystal of molecules, the gap in r²SCAN+rVV10 was typically 35 to 45% narrower than by G₀W₀ in our tests."], "structure": {"cell": {"a": 7.434, "b": 8.7, "c": 11.477, "alpha": 91.28, "beta": 102.82, "gamma": 99.39}, "sites": [["C", "2i", 0.0024, 0.0816, 0.1537], ["C", "2i", 0.0472, 0.6865, 0.7459], ["C", "2i", 0.0721, 0.2155, 0.2293], ["C", "2i", 0.0778, 0.6767, 0.087], ["C", "2i", 0.0809, 0.7399, 0.3269], ["C", "2i", 0.0877, 0.3308, 0.8748], ["C", "2i", 0.0884, 0.3002, 0.7558], ["C", "2i", 0.1881, 0.9532, 0.8988], ["C", "2i", 0.2372, 0.7216, 0.7996], ["C", "2i", 0.2463, 0.7186, 0.1704], ["C", "2i", 0.2503, 0.7508, 0.2911], ["C", "2i", 0.2553, 0.0558, 0.573], ["C", "2i", 0.3074, 0.8542, 0.8765], ["C", "2i", 0.3524, 0.2061, 0.431], ["C", "2i", 0.3466, 0.6158, 0.5246], ["C", "2i", 0.4265, 0.0962, 0.6538], ["C", "2i", 0.4313, 0.7982, 0.3767], ["C", "2i", 0.4714, 0.7386, 0.4906], ["H", "2i", -0.008, 0.584, 0.6854], ["H", "2i", 0.075, 0.6505, -0.0061], ["H", "2i", 0.0793, 0.7648, 0.4196], ["H", "2i", 0.0963, 0.0053, 0.1364], ["H", "2i", 0.1409, 0.9776, 0.5969], ["H", "2i", 0.2189, 0.3092, 0.7274], ["H", "2i", 0.2422, 0.0575, 0.9576], ["H", "2i", 0.3295, 0.6446, 0.7814], ["H", "2i", 0.3764, 0.7228, 0.1415], ["H", "2i", 0.4558, 0.8799, 0.9184], ["H", "2i", 0.4499, 0.045, 0.7396], ["N", "2i", 0.2185, 0.1075, 0.4627], ["N", "2i", 0.2509, 0.5114, 0.553], ["S", "2i", 0.3167, 0.2719, 0.2851], ["Cl", "2i", 0.3004, 0.3809, 0.9783]], "relaxed_in": "r²SCAN+rVV10", "starting_structure": "a measured one from the Crystallography Open Database"}, "values": {"refractive_index_at_long_wavelengths": 1.88, "electronic_permittivity": 3.55, "refractive_index_at_589_nm": 1.95, "refractive_index_at_589_nm_by_polarisation": {"at 21° from b": 1.73, "at 26° from c": 1.93, "at 41° from a": 2.17}, "birefringence_at_long_wavelengths": 0.379, "birefringence_at_589_nm": 0.445, "abbe_number": 16, "onset_of_direct_absorption_at_1_per_μm_eV": 3.63, "onset_above_band_gap_eV": 0.05, "onset_of_direct_absorption_at_10_per_μm_eV": 4.0, "direct_absorption_at_589_nm_per_μm": 0, "efficiency_of_an_ideal_solar_cell_0.5_μm_thick_by_direct_absorption_percent": 0.8}, "ground_state": {"method": "r²SCAN+rVV10", "program": "dft", "energy_above_hull_meV_per_atom": 284, "magnetic_order": "none"}, "notes_on_the_results": {"notes": ["Every transition is moved up by 0.74 eV, which makes the least direct gap 3.63 eV, as in HSE06. The band gap in HSE06 is 3.57 eV, and without phonons nothing is absorbed between the two.", "The transition across r²SCAN+rVV10's least direct gap, at a point near k = (−0.33, 0.2, 0.24), is weak: its Kane energy 2|p|²/m is 0.15 eV, as a mean over polarisations. The first transition at that point whose mean Kane energy is 1 eV or more lies 0.92 eV higher.", "Some polarisation reaches 1 per μm at 3.63 eV, and at 4.41 eV all of them do, a spread of 0.78 eV. The first polarisation lies at 39° from a and the last at 27° from b, 74° apart. In between, the strongest absorption falls back to 1.3 per μm, at 4.28 eV.", "Up to 11 eV, the mean ε₂, smoothed by 0.1 eV, has peaks of 2.0 at 4.1 eV, 3.5 at 4.5 eV, 5.6 at 6.1 eV and 1.9 at 9.7 eV.", "The remaining notes are on the crystal's structure and ground state.", "Its volume ends 6% smaller than in the measured structure from which it began. The calculation leaves out thermal and zero-point expansion."]}, "run_times": {"this_property": ["HSE06 single point with band energies (66 atoms, 12 k-points, bands at 8 k-points): 43 s on 32 vCPUs (Intel Xeon).", "r²SCAN+rVV10 single point with independent-particle optics (66 atoms, 30 k-points, 273 bands, k·p interpolation between the k-points): 1.8 min on 16 vCPUs (Intel Xeon).", "r²SCAN+rVV10 single point with independent-particle optics (66 atoms, 30 k-points, 1 k-point for the optics, 95 empty bands): 89 s on 16 vCPUs (Intel Xeon).", "Together these used 76 vCPU-minutes."]}}